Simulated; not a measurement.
{"formula": "Cs2Hg3I8", "space_group": "Cm", "property": "infrared spectrum", "method": {"name": "r²SCAN+rVV10, from the harmonic vibrations at Γ and the Born charges, with the response to a field in r²SCAN", "program": "dft", "known_error": "In our tests of r²SCAN on 200 measured infrared and Raman lines of 41 crystals, half of the frequencies were within 1.6% and nine in ten within 7%, soft ones worst, but no intensity was compared with a measurement."}, "notes": ["By symmetry, the optical modes are 19A′ + 17A″, seen in both Raman and infrared spectra.", "Only a few kinds of bond are examined in naming a mode's motion, so it may also stretch others.", "The lines are at their harmonic, transverse frequencies. Stability away from Γ wasn't calculated. Intensities are areas, averaged over directions and for a mole of the formula as it's written. A relative one has the largest as 100. Brackets give the direction of the field that is absorbed. Only the main shares of the kinetic energy are given.", "The values leave out spin–orbit coupling.", "The remaining notes are on the crystal's structure and ground state.", "The gap of a halide in r²SCAN+rVV10 is typically 25 to 35% too narrow, by our tests.", "With spin–orbit coupling a gap in r²SCAN+rVV10 is usually too narrow, so it needn't be nearer the real one than the gap without."], "caution": "Some of these results are doubtful; see the notes after them.", "values": {"infrared_active_lines": 36, "strongest_line_cm-1": 67, "its_intensity_km_per_mol": 93.8, "total_intensity_km_per_mol": 618, "highest_polar_longitudinal_frequency_cm-1": 162, "lines": [{"frequency_cm-1": 12, "symmetry": "A″ (∥ b)", "relative_intensity": 0, "raman_active": true, "kinetic_energy": "Cs 43%, I 41%, Hg 16%"}, {"frequency_cm-1": 14, "symmetry": "A′ (⊥ b)", "relative_intensity": 3, "raman_active": true, "kinetic_energy": "I 47%, Hg 28%, Cs 25%"}, {"frequency_cm-1": 21, "symmetry": "A″ (∥ b)", "relative_intensity": 5, "raman_active": true, "kinetic_energy": "I 59%, Hg 34%"}, {"frequency_cm-1": 22, "symmetry": "A′ (⊥ b)", "relative_intensity": 3, "raman_active": true, "kinetic_energy": "I 45%, Hg 39%, Cs 16%"}, {"frequency_cm-1": 24, "symmetry": "A″ (∥ b)", "relative_intensity": 5, "raman_active": true, "kinetic_energy": "Cs 40%, I 40%, Hg 20%"}, {"frequency_cm-1": 25, "symmetry": "A′ (⊥ b)", "relative_intensity": 4, "raman_active": true, "kinetic_energy": "Hg 68%, I 29%"}, {"frequency_cm-1": 29, "symmetry": "A″ (∥ b)", "relative_intensity": 13, "raman_active": true, "kinetic_energy": "I 45%, Cs 35%, Hg 20%"}, {"frequency_cm-1": 30, "symmetry": "A′ (⊥ b)", "relative_intensity": 6, "raman_active": true, "kinetic_energy": "Hg 47%, I 45%"}, {"frequency_cm-1": 31, "symmetry": "A′ (⊥ b)", "relative_intensity": 4, "raman_active": true, "kinetic_energy": "I 44%, Cs 33%, Hg 23%"}, {"frequency_cm-1": 32, "symmetry": "A″ (∥ b)", "relative_intensity": 8, "raman_active": true, "kinetic_energy": "Hg 71%, I 28%"}, {"frequency_cm-1": 35, "symmetry": "A′ (⊥ b)", "relative_intensity": 3, "raman_active": true, "kinetic_energy": "I 55%, Hg 34%"}, {"frequency_cm-1": 36, "symmetry": "A″ (∥ b)", "relative_intensity": 3, "raman_active": true, "kinetic_energy": "I 55%, Hg 40%"}, {"frequency_cm-1": 38, "symmetry": "A″ (∥ b)", "relative_intensity": 2, "raman_active": true, "kinetic_energy": "I 52%, Hg 40%"}, {"frequency_cm-1": 42, "symmetry": "A′ (⊥ b)", "relative_intensity": 1, "raman_active": true, "kinetic_energy": "I 67%, Cs 19%"}, {"frequency_cm-1": 45, "symmetry": "A′ (⊥ b)", "relative_intensity": 2, "raman_active": true, "kinetic_energy": "I 93%"}, {"frequency_cm-1": 50, "symmetry": "A″ (∥ b)", "relative_intensity": 1, "raman_active": true, "kinetic_energy": "I 76%, Cs 21%"}, {"frequency_cm-1": 52, "symmetry": "A′ (⊥ b)", "relative_intensity": 17, "raman_active": true, "kinetic_energy": "I 77%"}, {"frequency_cm-1": 54, "symmetry": "A″ (∥ b)", "relative_intensity": 0, "raman_active": true, "kinetic_energy": "I 79%, Cs 18%"}, {"frequency_cm-1": 55, "symmetry": "A′ (⊥ b)", "relative_intensity": 14, "raman_active": true, "kinetic_energy": "I 89%"}, {"frequency_cm-1": 57, "symmetry": "A″ (∥ b)", "relative_intensity": 5, "raman_active": true, "kinetic_energy": "I 91%"}, {"frequency_cm-1": 65, "symmetry": "A′ (⊥ b)", "relative_intensity": 86, "raman_active": true, "kinetic_energy": "Cs 57%, I 39%"}, {"frequency_cm-1": 67, "symmetry": "A″ (∥ b)", "relative_intensity": 100, "raman_active": true, "kinetic_energy": "Cs 60%, I 37%"}, {"frequency_cm-1": 69, "symmetry": "A′ (⊥ b)", "relative_intensity": 14, "raman_active": true, "kinetic_energy": "Cs 66%, I 33%"}, {"frequency_cm-1": 71, "symmetry": "A″ (∥ b)", "relative_intensity": 0, "raman_active": true, "kinetic_energy": "I 60%, Cs 38%"}, {"frequency_cm-1": 83, "symmetry": "A″ (∥ b)", "relative_intensity": 28, "raman_active": true, "kinetic_energy": "I 85%", "motion": "stretches Hg–I"}, {"frequency_cm-1": 88, "symmetry": "A′ (⊥ b)", "relative_intensity": 85, "raman_active": true, "kinetic_energy": "I 76%, Hg 22%", "motion": "stretches Hg–I"}, {"frequency_cm-1": 102, "symmetry": "A′ (⊥ b)", "relative_intensity": 21, "raman_active": true, "kinetic_energy": "I 82%, Hg 17%", "motion": "stretches Hg–I"}, {"frequency_cm-1": 104, "symmetry": "A′ (⊥ b)", "relative_intensity": 13, "raman_active": true, "kinetic_energy": "I 85%", "motion": "stretches Hg–I"}, {"frequency_cm-1": 108, "symmetry": "A″ (∥ b)", "relative_intensity": 26, "raman_active": true, "kinetic_energy": "I 76%, Hg 24%", "motion": "stretches Hg–I"}, {"frequency_cm-1": 112, "symmetry": "A″ (∥ b)", "relative_intensity": 12, "raman_active": true, "kinetic_energy": "I 77%, Hg 22%", "motion": "stretches Hg–I"}, {"frequency_cm-1": 121, "symmetry": "A″ (∥ b)", "relative_intensity": 29, "raman_active": true, "kinetic_energy": "I 83%, Hg 17%", "motion": "stretches Hg–I"}, {"frequency_cm-1": 129, "symmetry": "A′ (⊥ b)", "relative_intensity": 12, "raman_active": true, "kinetic_energy": "I 91%", "motion": "stretches Hg–I"}, {"frequency_cm-1": 130, "symmetry": "A′ (⊥ b)", "relative_intensity": 2, "raman_active": true, "kinetic_energy": "I 78%, Hg 22%", "motion": "stretches Hg–I"}, {"frequency_cm-1": 143, "symmetry": "A″ (∥ b)", "relative_intensity": 3, "raman_active": true, "kinetic_energy": "I 65%, Hg 35%", "motion": "stretches Hg–I"}, {"frequency_cm-1": 147, "symmetry": "A′ (⊥ b)", "relative_intensity": 73, "raman_active": true, "kinetic_energy": "I 64%, Hg 36%", "motion": "stretches Hg–I"}, {"frequency_cm-1": 158, "symmetry": "A′ (⊥ b)", "relative_intensity": 54, "raman_active": true, "kinetic_energy": "I 53%, Hg 47%", "motion": "stretches Hg–I"}]}, "structure": {"cell": {"a": 7.37, "b": 21.858, "c": 7.665, "beta": 110.16}, "sites": [["Cs", "4b", 0, 0.1309, 0], ["Hg", "2a", 0.2257, 0, 0.5516], ["Hg", "4b", 0.3784, 0.1942, 0.6405], ["I", "2a", 0.3204, 0, 0.9272], ["I", "2a", 0.8759, 0, 0.2753], ["I", "4b", 0.0101, 0.3067, 1.0202], ["I", "4b", 0.4606, 0.3086, 0.4961], ["I", "4b", 0.4777, 0.0943, 0.4646]], "relaxed_in": "r²SCAN+rVV10", "starting_structure": "a calculated one from the Materials Project"}, "ground_state": {"method": "r²SCAN+rVV10", "program": "dft", "energy_above_hull_meV_per_atom": 0, "magnetic_order": "none"}, "notes_on_the_results": {"notes": ["The second strongest line, at 65 cm⁻¹, is 86% as strong as the strongest, so a small error could make them change places.", "The Born charges, as means over directions and each element's atoms, are 1.30 for Cs, 2.30 for Hg and −1.19 for I. A line's dipole needn't follow from the mean Born charges, since their principal values run from −2.20 to −0.71 for I.", "The lowest vibration at Γ, at 12 cm⁻¹, is too near zero to tell whether the crystal would distort."]}, "run_times": {"this_property": ["r²SCAN+rVV10 finite-difference Γ-point phonons with their ground state (13 atoms, 40 k-points): 4.8 min on 16 vCPUs (AMD EPYC).", "r²SCAN DFPT permittivity and Born charges with their ground state (13 atoms, 40 k-points, further k-points of its own for the field's response): 1.7 min on 16 vCPUs (Intel Xeon).", "Together these used 1.7 vCPU-hours."]}}